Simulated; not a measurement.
{"formula": "TiV3C", "space_group": "Pnma", "property": "orbital make-up of the electronic states", "method": {"name": "r²SCAN, with Löwdin's projections of the states", "program": "our DFT code", "known_error": "In our tests on 61 crystals, our DFT code and VASP agreed within 0.05 eV on a centre and 1 point on a share nine times in ten, but another choice of orbitals often changes a share by 10 to 60% of itself, and typically moves a centre by 0.1 eV, or by 0.3 for an early metal's d and 0.7 for a metal's p."}, "notes": ["Our DFT code projects the states on free atoms' orbitals, made orthogonal by Löwdin's method, and our own script averages over energy, so counts and shares are approximate.", "A shell's centre is the mean energy of the middle 80% of its filled states, over all its element's atoms, and its marks are the means around their 10% and 90% points. Its count includes its share of the bonds, so a formally empty shell has one too.", "Energies are from the Fermi level, and states are counted down to −17 eV. A shell may have gaps between its marks, so its centre is a mean and needn't be a level. Weight in a distant band can pull a mark far out, and the centre too.", "Densities of states are of both spins, and are converged to about 5%, except beside narrow peaks and in dips. Those at the Fermi level are averaged over about 0.1 eV, so beside a steep edge they take in its tail.", "The rest of the states lies in shells that aren't named, such as most elements' outer s, or in no orbital, as between the atoms. Most metals' empty p shells aren't projected on, so their neighbours' counts and shares take in part of that weight."], "structure": {"cell": {"a": 7.647, "b": 3.038, "c": 10.35}, "sites": [["Ti", "4c", 0.1785, 0.25, 0.0224], ["V", "4c", 0.0524, 0.25, 0.42], ["V", "4c", 0.3464, 0.25, 0.2815], ["V", "4c", 0.4013, 0.25, 0.7299], ["C", "4c", 0.1397, 0.25, 0.6302]], "relaxed_in": "r²SCAN", "starting_structure": "a calculated one from the Alexandria database"}, "values": {"filled_shells": {"Ti 3d": {"electrons_per_atom": 2.8, "centre_eV": -1.32, "lower_mark_eV": -3.9, "upper_mark_eV": -0.3}, "V 3d": {"electrons_per_atom": 4.0, "centre_eV": -1.63, "lower_mark_eV": -4.2, "upper_mark_eV": -0.4}, "C 2p": {"electrons_per_atom": 3.5, "centre_eV": -4.02, "lower_mark_eV": -5.4, "upper_mark_eV": -1.7}}, "states_at_the_fermi_level_per_eV_per_atom": 0.68, "mean_states_per_eV_per_atom_in_ranges_from_the_fermi_level": {"−1.5 to 0 eV": 1.26, "−0.3 to 0 eV": 0.97, "0 to 0.3 eV": 0.54, "0 to 1.5 eV": 0.57}, "shares_at_the_fermi_level_percent": {"V 3d": 64, "Ti 3d": 24, "C 2p": 2, "the rest": 9}, "states_at_the_fermi_level_per_eV_per_atom_of_its_element": {"Ti 3d": 0.82, "V 3d": 0.72, "C 2p": 0.075}}, "ground_state": {"method": "r²SCAN", "program": "our DFT code", "energy_above_hull_meV_per_atom": 83, "magnetic_order": "none"}, "notes_on_the_results": {"notes": ["Within 1.5 eV of the Fermi level the density of states, per eV and atom and averaged over about 0.1 eV, is highest (1.62) at −1.00 eV. It stays above half of that from −1.53 to −0.03 eV, which reaches beyond those 1.5 eV. Within 1.5 eV of the Fermi level it is lowest (0.39) at +0.75 eV."]}, "run_times": {"this_property": ["Our DFT code, r²SCAN single point with density of states (20 atoms, 240 k-points, 1,386-point k-mesh for the density of states): 52 s on 16 vCPUs (AMD EPYC)."]}}